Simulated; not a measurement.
{"conductor": "Os (hcp)", "space_group": "P6_3/mmc (194)", "shape": "a free-standing wire along [2-1-10]", "atoms_in_the_bare_cut's_repeat": "Os36", "nominal_diameter_nm_at_r²SCAN's_lattice": 1.53, "series": ["The wires of Os (hcp) along [2-1-10]"], "about": "The ballistic conductance counts the channels that are open along the current, with the atoms at rest. It's the most that this perfect periodic structure could pass, with ideal contacts, and isn't a resistivity: a real line conducts far less once it's longer than a mean free path, and roughness can scatter its surface's states most.", "method": "Plane-wave PAW DFT in VASP, in r²SCAN, PBEsol, RPBE and PBEsol+SOC, at 450 eV, with the datasets Os, about 11 Å of vacuum and no dipole correction. The structure is r²SCAN's, and in PBEsol and RPBE it's scaled evenly to that method's own bulk volume, without being relaxed again. PBEsol+SOC adds spin–orbit coupling to PBEsol's converged potential, without further self-consistency. The self-consistent run, which gives the work function, has a Gaussian smearing of 0.06 eV, and k-points that span 60 Å or more. In its fixed potential we took the bands and their slopes at 69 k-points in r²SCAN, on a mesh that is 3 times as fine near the Fermi level. Our own script then continued each level linearly across its cell of that mesh, found the chemical potential at 300 K, and averaged the number of open channels over the electrons' energies. The bulk's values are calculated likewise, along the same direction. The nominal diameter and cross-section are those of a cylinder that holds the conductor's atoms at the bulk's mean volume for an atom. The excess energy is at 0 K, over as much of the bulk crystal as its atoms make. 1 fΩ m² is 10⁻¹⁵ Ω m², and one quantum is 77.5 µS.", "structure_found_by": "Of the round cuts of about this diameter through the crystal, we took the one that breaks the fewest bonds for its girth, by a count of bonds and not by DFT. It keeps r²SCAN's bulk lattice along its axis, in the shortest repeat. PBEsol relaxed all its atoms, both as cut and from a shaken start with no symmetry. The shaken one ended no lower, to within 10 meV, so r²SCAN then relaxed the other. Longer repeats and other packings weren't searched, so it needn't be the lowest form, and a real wire might reconstruct or break up. r²SCAN's relaxation has 0.1 eV of smearing, and k-points that span 40 Å or more. With those it also tried a start with parallel moments and one with mixed signs. No moment of 0.1 μB stayed that lowers the cell by 3 meV, so the final runs start with no spin.", "tests": "Our sums gave free electrons' exact conductance within 1% in one, two and three dimensions, but they can miscount at a node or a small gap, usually upwards, unless the mesh there is very fine. Several metals' bulk conductances are within about 1% of those that a second code, our DFT code, gave by another method, and CoSi's and CuAl2's within 3%. A finer mesh moved most tested bulks' by at most about 1%. In six wires, of Cu, Ru, Mo, NiAl, CoSi and NbAs, a cutoff of 600 eV, 5 Å more vacuum or denser k-points in the self-consistent run moved r²SCAN's conductance by at most 1.3%, its excess energy by 0.2% and its work function by 0.09 eV (2%). Two other settings matter more. ", "lab_check": "The conductance hasn't been checked against measurements. The work functions missed our check, on 24 clean faces of ten elements, in films of 1.5 nm or more, against Derry, Kern and Worth's recommended values (as arXiv:1902.07811 quotes them). On average r²SCAN's were 0.28 eV (5.9%) off, PBEsol's 0.20 eV (4.2%) and RPBE's 0.41 eV (8.7%), mostly too low, where our mark was 5%. Their changes between faces were 38 to 43% off, against a mark of 35%, though about 89% had the right sign.", "results": {"r²SCAN": {"ballistic_conductance_along": {"[2-1-10]": {"in_quanta_of_2e2_over_h": 33.7, "per_area_of_the_cross_section_per_fOhm_m2": 1.42, "the_bulk's_per_fOhm_m2": 1.17, "over_the_bulk's": 1.21, "quanta_with_the_chemical_potential_shifted_by_eV": {"-0.2": 32.6, "-0.1": 33.9, "+0.1": 32.6, "+0.2": 29.2}, "conductivity_over_the_bulk's_if_all_states_had_one_lifetime": 0.824}}, "density_of_states_at_the_chemical_potential_per_eV_and_atom_of_the_conductor": 1.06, "the_bulk's_density_of_states": 0.577, "work_function_eV": 5.07, "excess_energy_eV_per_atom": 0.866, "excess_energy_per_nominal_surface_J_m2": 3.78}, "PBEsol": {"lengths_scaled_by": 0.9967, "ballistic_conductance_along": {"[2-1-10]": {"in_quanta_of_2e2_over_h": 34.8, "per_area_of_the_cross_section_per_fOhm_m2": 1.47, "the_bulk's_per_fOhm_m2": 1.19, "over_the_bulk's": 1.24, "quanta_with_the_chemical_potential_shifted_by_eV": {"-0.2": 33.0, "-0.1": 34.5, "+0.1": 33.1, "+0.2": 29.1}, "conductivity_over_the_bulk's_if_all_states_had_one_lifetime": 0.835}}, "density_of_states_at_the_chemical_potential_per_eV_and_atom_of_the_conductor": 1.14, "the_bulk's_density_of_states": 0.59, "work_function_eV": 5.15, "excess_energy_eV_per_atom": 0.903, "excess_energy_per_nominal_surface_J_m2": 3.97}, "RPBE": {"lengths_scaled_by": 1.0085, "ballistic_conductance_along": {"[2-1-10]": {"in_quanta_of_2e2_over_h": 34.1, "per_area_of_the_cross_section_per_fOhm_m2": 1.41, "the_bulk's_per_fOhm_m2": 1.17, "over_the_bulk's": 1.2, "quanta_with_the_chemical_potential_shifted_by_eV": {"-0.2": 32.3, "-0.1": 34.1, "+0.1": 32.9, "+0.2": 28.5}, "conductivity_over_the_bulk's_if_all_states_had_one_lifetime": 0.812}}, "density_of_states_at_the_chemical_potential_per_eV_and_atom_of_the_conductor": 1.18, "the_bulk's_density_of_states": 0.629, "work_function_eV": 4.89, "excess_energy_eV_per_atom": 0.763, "excess_energy_per_nominal_surface_J_m2": 3.28}, "PBEsol+SOC": {"lengths_scaled_by": 0.9967, "ballistic_conductance_along": {"[2-1-10]": {"in_quanta_of_2e2_over_h": 31.0, "per_area_of_the_cross_section_per_fOhm_m2": 1.31, "the_bulk's_per_fOhm_m2": 1.13, "over_the_bulk's": 1.16, "quanta_with_the_chemical_potential_shifted_by_eV": {"-0.2": 30.5, "-0.1": 31.6, "+0.1": 29.6, "+0.2": 27.7}, "conductivity_over_the_bulk's_if_all_states_had_one_lifetime": 0.779}}, "density_of_states_at_the_chemical_potential_per_eV_and_atom_of_the_conductor": 1.0, "the_bulk's_density_of_states": 0.603}}, "agreement_on_the_conductance_per_area": {"[2-1-10]": {"range_across_methods_as_percent_of_their_mean": 12, "it_is": "above the bulk's in every method"}}, "inside_the_wire": {"about": "In r²SCAN. The shares of the conductance along [2-1-10] weigh each state by its projections on the atoms' spheres, which favour d orbitals.", "a_bond_joins_atoms_of_the_ideal_cut_within_A": 3.21, "percent_of_the_bulk's_bonds_lost": 16, "mean_change_in_a_bond's_length_percent": -1.1, "widest_distance_across_between_nuclei_A": 14.5, "percent_of_atoms_that_lost_a_bond": 50, "percent_of_the_conductance_on_those": 61}, "structure_in_r²SCAN": {"repeat_A": [[2.7405, 0.0, 0.0]], "currents'_directions": {"[2-1-10]": [1.0, 0.0, 0.0]}, "atoms_A": [["Os", 1.37, 6.884, 11.172], ["Os", 0.0, 4.508, 11.172], ["Os", 1.37, 5.299, 9.012], ["Os", 1.37, 5.299, 13.331], ["Os", 0.0, 7.655, 9.005], ["Os", 0.0, 7.655, 13.338], ["Os", 0.0, 9.251, 11.172], ["Os", 0.0, 2.922, 9.017], ["Os", 0.0, 2.922, 13.327], ["Os", 1.37, 2.123, 11.172], ["Os", 1.37, 6.856, 6.87], ["Os", 1.37, 6.856, 15.474], ["Os", 1.37, 10.044, 9.007], ["Os", 1.37, 10.044, 13.336], ["Os", 0.0, 4.479, 6.852], ["Os", 0.0, 4.479, 15.492], ["Os", 0.0, 9.239, 6.856], ["Os", 0.0, 9.239, 15.488], ["Os", 1.37, 11.614, 11.172], ["Os", 1.37, 2.183, 6.863], ["Os", 1.37, 2.183, 15.48], ["Os", 1.37, 0.654, 9.103], ["Os", 1.37, 0.654, 13.24], ["Os", 0.0, -0.176, 11.172], ["Os", 1.37, 5.279, 4.775], ["Os", 1.37, 5.279, 17.569], ["Os", 0.0, 7.648, 4.788], ["Os", 0.0, 7.648, 17.556], ["Os", 0.0, 12.319, 9.018], ["Os", 0.0, 12.319, 13.326], ["Os", 1.37, 11.504, 6.951], ["Os", 1.37, 11.504, 15.392], ["Os", 0.0, 3.038, 4.813], ["Os", 0.0, 3.038, 17.53], ["Os", 1.37, 9.877, 4.782], ["Os", 1.37, 9.877, 17.561]]}, "run_times": ["r²SCAN relaxation of a bulk crystal, in VASP, 2 runs (2 atoms): 18 to 80 s each on 16 vCPUs (AMD EPYC, Intel Xeon).", "r²SCAN bands of a bulk crystal, in VASP (2 atoms): 145 s on 16 vCPUs (AMD EPYC).", "PBEsol relaxation of a bulk crystal, in VASP, 2 runs (2 atoms): 9 to 31 s each on 16 vCPUs (AMD EPYC, Intel Xeon).", "PBEsol bands of a bulk crystal, in VASP (2 atoms): 44 s on 16 vCPUs (Intel Xeon).", "RPBE relaxation of a bulk crystal, in VASP, 2 runs (2 atoms): 13 to 30 s each on 16 vCPUs (AMD EPYC, Intel Xeon).", "RPBE bands of a bulk crystal, in VASP (2 atoms): 77 s on 16 vCPUs (AMD EPYC).", "PBEsol bands with spin–orbit coupling of a bulk crystal, in VASP (2 atoms): 180 s on 16 vCPUs (Intel Xeon).", "PBEsol relaxation of a wire, in VASP, 2 runs (36 atoms): 1,204 to 1,510 s each on 32 vCPUs (AMD EPYC).", "r²SCAN relaxation of a wire, in VASP (36 atoms): 1,604 s on 32 vCPUs (AMD EPYC).", "r²SCAN single point of a wire, in VASP, 2 runs (36 atoms): 1,630 to 2,017 s each on 32 vCPUs (AMD EPYC).", "r²SCAN bands of a wire, in VASP (36 atoms): 4,603 s on 32 vCPUs (AMD EPYC).", "r²SCAN single point of a bulk crystal, in VASP (2 atoms): 87 s on 16 vCPUs (AMD EPYC).", "PBEsol bands of a wire, in VASP (36 atoms): 2,330 s on 32 vCPUs (Intel Xeon).", "PBEsol single point of a bulk crystal, in VASP (2 atoms): 45 s on 16 vCPUs (Intel Xeon).", "RPBE bands of a wire, in VASP (36 atoms): 2,132 s on 32 vCPUs (Intel Xeon).", "RPBE single point of a bulk crystal, in VASP (2 atoms): 38 s on 16 vCPUs (AMD EPYC).", "PBEsol bands with spin–orbit coupling of a wire, in VASP (36 atoms): 10,139 s on 32 vCPUs (Intel Xeon)."]}